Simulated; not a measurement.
{"formula": "Ta2NbIn", "space_group": "P4/mmm", "property": "Bader charges", "method": {"name": "r²SCAN, with Bader's analysis of the density", "program": "our DFT code", "known_error": "In our tests on over 100 crystals, our DFT code's and VASP's mean charges of an element differed by 0.01 e in the median, and by about 0.3 e at most, in perchlorates, where our DFT code's match a calculation with all the electrons."}, "notes": ["A Bader charge is not an oxidation state: in a salt it's usually smaller, and in an alloy it also counts how the atoms share the space.", "Our own script averages the atoms' charges, and gives any maximum of the density on a bond between two like atoms of a non-metal or metalloid to those atoms.", "Electrons between the atoms, as in an electride, count as an atom's unless the density has a maximum there.", "The values leave out spin–orbit coupling."], "structure": {"cell": {"a": 4.495, "c": 3.672}, "sites": [["Ta", "2e", 0, 0.5, 0.5], ["Nb", "1a", 0, 0, 0], ["In", "1c", 0.5, 0.5, 0]], "relaxed_in": "r²SCAN", "starting_structure": "a calculated one from the Alexandria database"}, "values": {"mean_charges_e": {"Ta": 0.23, "Nb": 0.25, "In": -0.7}, "mean_basin_volumes_Å3": {"Ta": 18.5, "Nb": 17.2, "In": 19.9}}, "ground_state": {"method": "r²SCAN", "program": "our DFT code", "energy_above_hull_meV_per_atom": 72, "magnetic_order": "none"}, "run_times": {"this_property": ["Our DFT code, r²SCAN single point with Bader charges (4 atoms, 2,816 k-points): 31 s on 4 vCPUs (Intel Xeon)."]}}